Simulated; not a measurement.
{"film": "amorphous In–Ga–Zn oxide (In:Ga:Zn = 5:1:6)", "defect": "an oxygen vacancy", "series": "Oxygen vacancies in amorphous In–Ga–Zn oxide (In:Ga:Zn = 5:1:6), from site to site", "method": "Plane-wave PAW DFT in our DFT code, at the one k-point (¼, ¼, ¼) and at the film's own fixed lattice. r²SCAN found the structures, with the middle of a smooth cutoff at 330 eV in the searches and then at 540 eV. HSE06, DD-PBE0 and HISS are single points at those structures, at 510 eV. DD-PBE0 has 1/ε∞ = 0.256 of exact exchange, by the film's calculated ε∞, and HISS is a double range-separated hybrid. An even number of electrons was relaxed without spin, and then tested for a lower magnetic state in r²SCAN, but in the hybrids only at saddles with a narrow gap. \"HSE06, relaxed\" is no single point, but has each structure converged again in HSE06. At each charge DFT relaxed starting structures about the site, and for a full shell that stayed there a learned potential proposed more. The lowest form at the site was taken, which needn't be the lowest in the cell. Where hops were searched, it then settled, step by step, into any lower minimum that it reaches with its electrons kept, either over less than 0.2 eV or, if that minimum is no hop away, by a way no higher than its lowest hop. Values are for the settled form unless they say otherwise. A vacancy lies at that O site of the perfect film which is left over when all O are matched to those by the least movement, so it can move while trapped electrons stay on some of the same metals. An ionised one often settles at another site, and its main level then includes that move. Annealing, which wasn't done, would let an ionised one find lower sites and the glass close up further about it, and so raise its levels. A formation energy has the Fermi level at the conduction edge, counts O from ½O₂ and H from ½H₂ at rest, and has Kumagai and Oba's correction for a charge's images. A level (q/q′) is the Fermi level at which those charges tie. Levels are counted from the same method's conduction edge in the perfect cell, with its atoms at rest, so a negative one is in the gap and a positive one in the band. That edge is at Γ, from a 2×2×2 mesh. Electrons that spread over more than a quarter of the atoms are the band's, and give no value. Atoms' shares and charges, lengths and harmonic wavenumbers are r²SCAN's. A free energy adds the ideal gas and three modes for each atom that comes or goes, and no other change in the film's vibrations or edges. To see whether the glass itself had relaxed, each full shell's form was undone, with any missing O put back in the best of up to 25 holes. A form one hop away wasn't, and may include such a gain. It's the end of one of the lowest few hops, and others may end lower. In, Ga and Zn count as bonded to O within 2.65, 2.35 and 2.5 Å, and to H within 2.45, 2.2 and 2.25. A bond to O is broken or made if it passes that by 0.15 Å on both sides. Coordinates are in Å from the O, the vacant site, the H or the middle of two H.", "film's_making": "The film is modelled by 7 cubic, periodic and stoichiometric cells of 162 atoms, with no surface and no hydrogen of their own. A learned potential cooled each from a melt, at 10 K/ps from 1,900 to 700 K, at no pressure. 1 more of this film's cells was dropped for beginning to crystallise. r²SCAN relaxed the cells to zero pressure, though a cube keeps a shear stress of about 1 GPa, and aged them: it put a vacancy (neutral, and +2) or a proton at each O, or a hydride beside each metal atom, relaxed, undid that and relaxed again, and kept any form that was over 0.04 eV lower with no O–O or metal–metal bond. A wider search can still find lower ones. A sputtered or ALD film isn't made so, and its structure may differ.", "known_errors": "At 34 sites r²SCAN's search was repeated with twice the effort and another seed. Of their 60 forms, 49 kept their energy within 0.05 eV. Seven came out lower, by up to 0.4 eV (about 30% of r²SCAN's gap), and four higher, by up to 0.75. Forms in five compositions were relaxed again in cells eight times as large, in r²SCAN at the lower cutoff and with no new search. Some bare vacancies then gave their electrons to the band, and fell by 0.4 to 1.5 eV (30% of r²SCAN's gap or more), so the small cell can hold forms that a film wouldn't. They were all three neutral ones whose filled level lay within 0.3 eV of the conduction edge, three of 13 from there to 0.7, and seven of nine at +1 within 0.6, but none of 13 deeper forms. With electrons kept at the defect, 39 levels moved by 0.05 eV (root mean square; 4% of that gap), and 81 formation energies by 0.06, but 20 others, in which more than five atoms move over 0.5 Å, by 0.18 (15%). At the same structures, 16 r²SCAN levels differed in VASP by 0.04 eV, and 40 formation energies by 0.07 (root mean squares; 3 and 5% of the gap). From each method's conduction edge, 29 levels lay on average 0.57 eV higher in r²SCAN than in the RPA with G₀W₀'s edge, and 0.40 higher in HSE06 (19 and 14% of G₀W₀'s gap). DD-PBE0's and HISS's differed from the RPA's by 2 and 5% of it (root mean squares), though their gaps are 17% wider. Where the ionised vacancy barely stays at its site, how far it settles depends on the search. ", "lab_check": "We found no measured thermodynamic level or formation energy of this defect in an amorphous film, so those and their trends with composition are unchecked. In crystalline ZnO, each method makes the vacancy deep, with no stable +1 charge, as is observed. Its filled level's depth there was 32% (1.0 eV) less than its absorption peak's energy in HSE06, which misses our bar of 0.8 eV, and 9 to 11% less in DD-PBE0 and HISS. With no bar set, 53 neutral vacancies' filled levels in amorphous InGaZnO₄ were compared with the mean optical depths of states in two sorts of transistor, which were put down to vacancies only by comparison with DFT. On average HSE06's were 17 and 31% too shallow, DD-PBE0's 36 and 13% too deep, and HISS's within 15%. HSE06's gap of amorphous InGaZnO₄ is 21% under measured ones, and DD-PBE0's and HISS's are 8 to 9% over.", "cell": {"atoms": "In30 Ga6 Zn36 O90", "side_Å": 12.66, "film's_density_g/cm³": 6.14}, "site": "cell 1, site 137 (InZn3), an O that was chosen at random, apart from its cell's others", "that_O_in_the_perfect_film": {"its_metals_(and_how_many_O_each_has)": "Zn at 1.94 Å (5 O), Zn at 1.97 Å (4 O), Zn at 2.03 Å (5 O), In at 2.10 Å (6 O)", "Bader_charge_e": -1.29, "electron's_potential_energy_over_the_mean_at_O_eV": 0.37, "atoms_within_3.5_Å_xyz": "O 0.00 0.00 0.00; Zn 1.28 1.14 0.91; Zn 1.27 -1.50 0.12; Zn -1.57 0.24 1.27; In -0.51 0.81 -1.87; O 2.02 -0.51 1.74; O -2.44 0.83 -0.87; O -0.56 -1.29 -2.43; O -0.31 1.04 2.60; O 0.21 -3.18 0.16; O 2.45 -1.53 -1.46; O 0.38 2.76 -1.70; O 2.85 1.54 -0.47; O -2.73 -1.35 1.30; O 1.10 3.02 1.33"}, "cell's_gap_eV": {"r²SCAN": 1.02, "HSE06": 2.11, "DD-PBE0": 2.85, "HISS": 3.02, "HSE06, relaxed": 2.17}, "calculated_static_permittivity_in_the_correction": 13.6, "charges": [{"charge": "+2", "starting_structures": "27, of which 1 went to another place or bonding", "film's_change": {"furthest_move": "Zn by 0.59 Å", "move_over_0.5_Å": "1 Zn", "bonds_made": "1 Zn–O"}, "atoms_within_3.5_Å_xyz": "Zn 1.34 1.21 0.94; In -0.51 0.89 -2.02; O -2.08 0.71 -0.58; Zn -1.83 0.27 1.47; O 1.88 -0.48 1.63; Zn 1.70 -1.87 0.25; O -0.32 1.03 2.40; O -0.57 -1.22 -2.29; O 0.21 -3.17 0.17; O 2.78 1.51 -0.47; O 2.49 -1.51 -1.46; O 0.37 2.76 -1.69; O -2.76 -1.39 1.33; O 1.09 3.05 1.32", "formation_energy_eV": {"r²SCAN": 2.5, "HSE06": 2.72, "DD-PBE0": 3.4, "HISS": 3.87, "HSE06, relaxed": 2.8}, "of_which_the_images'_correction_in_r²SCAN_eV": 0.45, "a_lower_form_one_hop_away": {"hop": "the vacancy moves", "barrier_in_r²SCAN_eV": 0.58, "formation_energy_eV": {"r²SCAN": 1.71, "HSE06": 1.87, "DD-PBE0": 2.54, "HISS": 2.91, "HSE06, relaxed": 1.93}}}, {"charge": "+1", "starting_structures": "4, of which 3 gave electrons to the conduction band", "trapped_electrons": {"of_the_highest_filled_level": "In with 4 O has 25% (and gains 0.51 e), Zn with 4 O has 13% (and gains 0.16 e)", "closest_of_those_metals": "In–Zn at 3.01 Å, against 3.32 in the perfect film"}, "film's_change": {"furthest_move": "O by 1.81 Å", "move_over_0.5_Å": "3 O and 3 Zn", "bonds_broken": "1 In–O and 1 Zn–O", "bonds_made": "1 Ga–O and 3 Zn–O"}, "trapped_electrons'_Kohn–Sham_level_eV": {"r²SCAN": -0.39, "HSE06": -0.94, "DD-PBE0": -1.64, "HISS": -1.51, "HSE06, relaxed": -0.96}, "formation_energy_eV": {"r²SCAN": 4.5, "HSE06": 4.59, "DD-PBE0": 4.94, "HISS": 5.39, "HSE06, relaxed": 4.63}, "of_which_the_images'_correction_in_r²SCAN_eV": 0.1}, {"charge": "0", "starting_structures": "74, of which 56 gave electrons to the conduction band and 6 went to another place or bonding", "trapped_electrons": {"of_the_highest_filled_level": "Zn with 3 O has 19% (and gains 0.46 e), In with 4 O has 18% (and gains 0.63 e)", "closest_of_those_metals": "Zn–In at 2.54 Å, against 3.32 in the perfect film"}, "film's_change": {"furthest_move": "Zn by 1.00 Å", "move_over_0.5_Å": "2 Zn and 1 In", "bonds_broken": "1 In–O, 1 Ga–O and 1 Zn–O", "bonds_made": "2 Zn–O"}, "atoms_within_3.5_Å_xyz": "In -0.23 0.69 -1.34; Zn 0.80 0.88 0.99; Zn 1.59 -1.73 0.29; O -0.56 -1.20 -2.30; O 1.92 -0.48 1.78; O -2.36 0.87 -1.01; O -0.36 0.96 2.70; Zn -1.92 0.00 2.22; O 0.23 -3.15 0.15; O 2.50 -1.54 -1.40; O 1.02 2.84 1.30; O 0.40 2.73 -1.83; O -2.74 -1.43 1.29; O 2.91 1.57 -0.58", "trapped_electrons'_Kohn–Sham_level_eV": {"r²SCAN": -0.22, "HSE06": -0.77, "DD-PBE0": -1.46, "HISS": -1.26, "HSE06, relaxed": -0.9}, "formation_energy_eV": {"r²SCAN": 3.58, "HSE06": 3.37, "DD-PBE0": 3.4, "HISS": 3.78, "HSE06, relaxed": 3.36}}], "level_(+2/0)_from_the_conduction_edge_eV": {"r²SCAN": 0.54, "HSE06": 0.32, "DD-PBE0": 0.0, "HISS": -0.04, "HSE06, relaxed": 0.28}, "that_level_with_the_lower_forms_one_hop_away_eV": {"r²SCAN": 0.93, "HSE06": 0.75, "DD-PBE0": 0.43, "HISS": 0.44, "HSE06, relaxed": 0.71}, "stable_charge_at_the_conduction_edge,_before_any_hop": {"r²SCAN": "+2", "HSE06": "+2", "DD-PBE0": "0", "HISS": "0", "HSE06, relaxed": "+2"}, "those_methods_agree_on_it": false, "notes": ["At charge +1, in r²SCAN, the highest filled level lies over the conduction edge or within 0.6 eV of it, so in a larger cell the band may take its electrons.", "At charge +1, the form given is a separate and much higher structure, and not the lowest charge's form with one electron fewer, so no level is taken from it.", "At charge 0, in r²SCAN, the highest filled level lies over the conduction edge or within 0.3 eV of it, so in a larger cell the band may take its electrons.", "At charge 0, r²SCAN's search found a way under 0.2 eV high on which it gives electrons to the conduction band.", "At charge 0, the first starts gave no form, so further ones moved metals or an O by 1 to 3 Å, and how fast this one arises is unknown.", "At charge 0, a start in which the vacancy went to another site lay 0.6 eV lower in the search.", "In DD-PBE0 and HISS, the other charge is the stable one after that hop."], "note_on_the_runs": "A run of rough relaxations has up to four, with the time of all and the steps of the longest.", "run_times": ["rough r²SCAN relaxations of a search, in our DFT code, 17 runs (161 to 162 atoms): 39 to 579 s each on 8 vCPUs (AMD EPYC).", "relaxations with a learned potential, and not DFT, 2 runs (161 atoms): 5 to 6 s each on one shared H100.", "rough r²SCAN relaxations of a search, in our DFT code, 18 runs (161 to 162 atoms): 103 to 1,508 s each on 4 vCPUs (AMD EPYC, Intel Xeon).", "r²SCAN relaxation and single point, in our DFT code, 3 runs (161 atoms): 153 to 382 s each on 8 vCPUs (AMD EPYC).", "single points in HSE06, DD-PBE0, HISS, with the search for lower states, in our DFT code, 2 runs (161 to 162 atoms): 40 to 55 s each on one H200.", "HSE06 relaxation and single point, in our DFT code, 2 runs (161 to 162 atoms): 21 to 22 s each on one H200.", "single points in HSE06, DD-PBE0, HISS, with the search for lower states, in our DFT code (161 atoms): 4,000 s on 16 vCPUs (AMD EPYC).", "HSE06 relaxation and single point, in our DFT code (161 atoms): 1,560 s on 16 vCPUs (AMD EPYC).", "single points in HSE06, DD-PBE0, HISS, with the search for lower states, in our DFT code (161 atoms): 49 s on one H100.", "HSE06 relaxation and single point, in our DFT code (161 atoms): 29 s on one H100.", "the molecule O₂ in each method, in our DFT code (2 atoms): 66 s on one H200.", "r²SCAN force constants by finite differences, in our DFT code (162 atoms): 251 s on 8 vCPUs (AMD EPYC).", "r²SCAN relaxation and single point, in our DFT code (162 atoms): 11 s on one H100.", "single points in r²SCAN, HSE06, DD-PBE0, HISS, with the search for lower states, in our DFT code (162 atoms): 117 s on one H200.", "single points in HSE06, with the search for lower states, in our DFT code (162 atoms): 35 s on one H200."]}